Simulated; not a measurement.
{"series": "On oxides, a metal atom takes 3 tfac", "what_changes": "the surface", "about": "These values are gathered from the members' own records, and the series may have further members that aren't given here. A pair of members is compared in the methods that have both. The methods disagree on it if two put it in opposite orders, each by more than any stated margin, and it's otherwise too close to tell if one is within that margin. Signs are counted likewise. A percentage is null where the mean size is within the margin. Agreement between methods doesn't show that they're right.", "quantities": [{"quantity": "the energy to take up the last ligand from its acid, in eV", "methods_and_checks": ["A model of a step in thermal atomic layer etching. Materials and reagents are varied systematically, so this pair needn't be a known or workable etch. Each value is the energy of its equation's right side less the left, so a large positive one is a very unfavourable step. What isn't in square brackets is a gas. Each gas is the one written molecule, though some would condense or form dimers, as those of Al and Ga do strongly. Plane-wave PAW DFT, with no zero-point terms. Learned potentials proposed the structures, r²SCAN+rVV10 converged them, and any other method is a single point on those. RPBE has no dispersion term, so can put a state that dispersion binds, as it does a large adsorbed molecule, far too high. This sort missed our check against whether acetylacetone etches oxide powders continuously, a little or not at all, which tests only an order. Over 9 cases, the energy of an atom's whole removal from one flat face in r²SCAN+rVV10 put 7 of 20 like pairs (35%) in the measured order, where the mark was 75% and chance gives 50%. So these energies alone don't tell which oxides an acid etches. No other acid was tested. Split afterwards, 4 of 6 pairs of one valence were right, but only 3 of the other 14. The likely reason is that these energies lack the entropy of the gas that is used up, and so favour a metal that takes more ligands. With two or more ligands on the atom, one search alone can miss a far lower form. "], "members": [{"member": "amorphous SiO₂ with 1.4 free OH per nm²", "note": "[Si with 2 tfac, 2 H] + Htfac → [Si with 3 tfac, 3 H]. With 2 tfac, the Si atom has moved 2.5 Å from its site, and is already partly removed. On the surface SiC₁₅H₁₂O₆F₉ is held as a cation, with a Bader charge of +0.9. With 3 tfac, 1 of the surface's own O has changed site. That state's energy includes this, on which the methods can differ much. With 3 tfac, the Si atom has moved 5.0 Å from its site, and is already partly removed. tfac is trifluoroacetylacetonate. By a learned potential, the surface with 3 tfac on its Si atom and 3 H on its O atoms is metastable by about 0.6 eV. The reacting Si is in a strained three-membered ring, so it's probably more reactive than most of a silica surface. The whole face can rebuild to a lower form. Its own record lists a doubt.", "r²SCAN+rVV10": -0.98, "HSE06-D3(BJ)": -0.9, "rev-vdW-DF2": -0.88, "RPBE": 0.08, "ωB97M-V": -1.04}, {"member": "bare amorphous HfO₂", "note": "[Hf with 2 tfac, 2 H] + Htfac → [Hf with 3 tfac, 3 H]. With 3 tfac, the Hf atom has moved 2.9 Å from its site, and is already partly removed. tfac is trifluoroacetylacetonate. By a learned potential, the surface with 3 tfac on its Hf atom and 3 H on its O atoms is metastable by about 0.7 eV. Its own record lists a doubt.", "r²SCAN+rVV10": -1.07, "HSE06-D3(BJ)": -1.06, "rev-vdW-DF2": -1.05, "RPBE": -0.59, "ωB97M-V": -1.04}, {"member": "bare anatase TiO₂(101)", "note": "[Ti with 2 tfac, 2 H] + Htfac → [Ti with 3 tfac, 3 H]. With 2 tfac, 1 of the surface's own O has changed site. That state's energy includes this, on which the methods can differ much. With 3 tfac, the Ti atom has moved 3.2 Å from its site, and is already partly removed. tfac is trifluoroacetylacetonate. By a learned potential, the surface with 3 tfac on its Ti atom and 3 H on its O atoms is metastable by about 0.4 eV. Its own record lists a doubt.", "r²SCAN+rVV10": -0.49, "HSE06-D3(BJ)": -0.31, "rev-vdW-DF2": -0.46, "ωB97M-V": -0.58}, {"member": "bare bixbyite In₂O₃(111)", "note": "[In with 2 tfac, 2 H] + Htfac → [In with 3 tfac, 3 H]. With 3 tfac, the In atom has moved 2.0 Å from its site, and is already partly removed. tfac is trifluoroacetylacetonate. By a learned potential, the surface with 3 tfac on its In atom and 3 H on its O atoms is metastable by about 1.2 eV. Its own record lists a doubt.", "r²SCAN+rVV10": -1.39, "HSE06-D3(BJ)": -1.24, "rev-vdW-DF2": -1.09, "RPBE": 0.24, "ωB97M-V": -1.51}, {"member": "bare bixbyite Y₂O₃(111)", "note": "[Y with 2 tfac, 2 H] + Htfac → [Y with 3 tfac, 3 H]. With 2 tfac, 2 of the surface's own O have changed site. That state's energy includes this, on which the methods can differ much. With 3 tfac, 1 of the surface's own O has changed site. That state's energy includes this, on which the methods can differ much. tfac is trifluoroacetylacetonate. By a learned potential, the surface with 3 tfac on its Y atom and 3 H on its O atoms is metastable by about 1.4 eV.", "r²SCAN+rVV10": -2.26, "HSE06-D3(BJ)": -2.31, "rev-vdW-DF2": -1.88, "RPBE": -0.56, "ωB97M-V": -2.36}, {"member": "bare hexagonal La₂O₃(0001)", "note": "[La with 2 tfac, 2 H] + Htfac → [La with 3 tfac, 3 H]. With 3 tfac, 1 of the surface's own O has changed site. That state's energy includes this, on which the methods can differ much. tfac is trifluoroacetylacetonate. Its own record lists a doubt.", "r²SCAN+rVV10": -2.58, "HSE06-D3(BJ)": -2.52, "rev-vdW-DF2": -2.09, "RPBE": -0.14, "ωB97M-V": -2.79}, {"member": "bare monoclinic HfO₂(-111)", "note": "[Hf with 2 tfac, 2 H] + Htfac → [Hf with 3 tfac, 3 H]. With 2 tfac, 1 of the surface's own O has changed site. That state's energy includes this, on which the methods can differ much. With 3 tfac, 1 proton lies under the surface, and no way there was calculated. So that state's energy isn't that of binding on top. tfac is trifluoroacetylacetonate. By a learned potential, the surface with 3 tfac on its Hf atom and 3 H on its O atoms is metastable by about 2.1 eV. Its own record lists a doubt.", "r²SCAN+rVV10": -0.48, "HSE06-D3(BJ)": -0.16, "rev-vdW-DF2": -0.16, "ωB97M-V": -0.54}, {"member": "bare monoclinic ZrO₂(-111)", "note": "[Zr with 2 tfac, 2 H] + Htfac → [Zr with 3 tfac, 3 H]. With 2 tfac, 1 of the surface's own O has changed site. That state's energy includes this, on which the methods can differ much. With 3 tfac, 1 proton lies under the surface, and no way there was calculated. So that state's energy isn't that of binding on top. tfac is trifluoroacetylacetonate. By a learned potential, the surface with 3 tfac on its Zr atom and 3 H on its O atoms is metastable by about 2.1 eV. Its own record lists a doubt.", "r²SCAN+rVV10": -0.65, "HSE06-D3(BJ)": -0.38, "rev-vdW-DF2": -0.37, "RPBE": 1.06, "ωB97M-V": -0.67}, {"member": "bare rutile SnO₂(110)", "note": "[Sn with 2 tfac, 2 H] + Htfac → [Sn with 3 tfac, 3 H]. With 2 tfac, 1 proton lies under the surface, and no way there was calculated. So that state's energy isn't that of binding on top. With 3 tfac, the Sn atom has moved 2.2 Å from its site, and is already partly removed. tfac is trifluoroacetylacetonate. By a learned potential, the surface with 3 tfac on its Sn atom and 3 H on its O atoms is metastable by about 2.5 eV. Its own record lists a doubt.", "r²SCAN+rVV10": -1.01, "HSE06-D3(BJ)": -0.78, "rev-vdW-DF2": -0.61, "RPBE": 0.84, "ωB97M-V": -1.08}, {"member": "bare rutile TiO₂(110)", "note": "[Ti with 2 tfac, 2 H] + Htfac → [Ti with 3 tfac, 3 H]. With 2 tfac, the Ti atom has moved 5.3 Å from its site, and is already partly removed. With 3 tfac, the Ti atom has moved 6.2 Å from its site, and is already partly removed. tfac is trifluoroacetylacetonate. By a learned potential, the surface with 2 tfac on its Ti atom and 2 H on its O atoms is metastable by about 0.9 eV. Its own record lists a doubt.", "r²SCAN+rVV10": -0.99, "HSE06-D3(BJ)": -0.89, "rev-vdW-DF2": -0.8, "RPBE": 0.2, "ωB97M-V": -1.11}, {"member": "bare β-Ga₂O₃(010)", "note": "[Ga with 2 tfac, 2 H] + Htfac → [Ga with 3 tfac, 3 H]. With 2 tfac, 1 of the surface's own O has changed site. That state's energy includes this, on which the methods can differ much. With 2 tfac, the Ga atom has moved 3.8 Å from its site, and is already partly removed. With 3 tfac, 1 of the surface's own O has changed site. That state's energy includes this, on which the methods can differ much. With 3 tfac, the Ga atom has moved 3.8 Å from its site, and is already partly removed. tfac is trifluoroacetylacetonate. The whole face can rebuild to a lower form. Its own record lists a doubt.", "r²SCAN+rVV10": -2.32, "HSE06-D3(BJ)": -2.05, "rev-vdW-DF2": -1.73, "RPBE": 0.3, "ωB97M-V": -2.47}]}, {"quantity": "the energy for the atom to leave with its ligands, in eV", "methods_and_checks": ["A model of a step in thermal atomic layer etching. Materials and reagents are varied systematically, so this pair needn't be a known or workable etch. Each value is the energy of its equation's right side less the left, so a large positive one is a very unfavourable step. What isn't in square brackets is a gas. Each gas is the one written molecule, though some would condense or form dimers, as those of Al and Ga do strongly. Plane-wave PAW DFT, with no zero-point terms. Learned potentials proposed the structures, r²SCAN+rVV10 converged them, and any other method is a single point on those. RPBE has no dispersion term, so can put a state that dispersion binds, as it does a large adsorbed molecule, far too high. This sort missed our check against whether acetylacetone etches oxide powders continuously, a little or not at all, which tests only an order. Over 9 cases, the energy of an atom's whole removal from one flat face in r²SCAN+rVV10 put 7 of 20 like pairs (35%) in the measured order, where the mark was 75% and chance gives 50%. So these energies alone don't tell which oxides an acid etches. No other acid was tested. Split afterwards, 4 of 6 pairs of one valence were right, but only 3 of the other 14. The likely reason is that these energies lack the entropy of the gas that is used up, and so favour a metal that takes more ligands. With two or more ligands on the atom, one search alone can miss a far lower form. "], "members": [{"member": "bare bixbyite In₂O₃(111)", "note": "[In with 3 tfac, 3 H] → [vacancy, 3 H] + In(tfac)₃. With 3 tfac, the In atom has moved 2.0 Å from its site, and is already partly removed. By a learned potential, the surface with 3 tfac on its In atom and 3 H on its O atoms is metastable by about 1.2 eV. Its own record lists a doubt.", "r²SCAN+rVV10": 3.95, "HSE06-D3(BJ)": 3.68, "rev-vdW-DF2": 2.88, "RPBE": -0.78, "ωB97M-V": 4.17}, {"member": "bare bixbyite Y₂O₃(111)", "note": "[Y with 3 tfac, 3 H] → [vacancy, 3 H] + Y(tfac)₃. With 3 tfac, 1 of the surface's own O has changed site. That state's energy includes this, on which the methods can differ much. By a learned potential, the surface with 3 tfac on its Y atom and 3 H on its O atoms is metastable by about 1.4 eV.", "r²SCAN+rVV10": 6.47, "HSE06-D3(BJ)": 6.29, "rev-vdW-DF2": 5.45, "RPBE": 1.34, "ωB97M-V": 6.78}, {"member": "bare hexagonal La₂O₃(0001)", "note": "[La with 3 tfac, 3 H] → [vacancy, 3 H] + La(tfac)₃. With 3 tfac, 1 of the surface's own O has changed site. That state's energy includes this, on which the methods can differ much. Its own record lists a doubt.", "r²SCAN+rVV10": 5.29, "HSE06-D3(BJ)": 5.4, "rev-vdW-DF2": 4.16, "RPBE": -0.85, "ωB97M-V": 5.5}, {"member": "bare β-Ga₂O₃(010)", "note": "[Ga with 3 tfac, 3 H] → [vacancy, 3 H] + Ga(tfac)₃. With 3 tfac, 1 of the surface's own O has changed site. That state's energy includes this, on which the methods can differ much. With 3 tfac, the Ga atom has moved 3.8 Å from its site, and is already partly removed. Around the vacancy, 1 of the surface's own O has changed site. That state's energy includes this, on which the methods can differ much. The whole face can rebuild to a lower form. Its own record lists a doubt.", "r²SCAN+rVV10": 4.25, "HSE06-D3(BJ)": 4.04, "rev-vdW-DF2": 3.31, "RPBE": -0.18, "ωB97M-V": 4.37}], "agreement": {"margin": 0.03, "all methods but RPBE": {"on_each_member's_sign": {"agree": 4, "disagree": 0}, "on_each_pair's_order": {"agree": 6, "disagree": 0}}, "all methods": {"on_each_member's_sign": {"agree": 1, "disagree": 3}, "on_each_pair's_order": {"agree": 4, "disagree": 2}}, "HSE06-D3(BJ) against r²SCAN+rVV10": {"on_each_member's_sign": {"agree": 4, "disagree": 0}, "on_each_pair's_order": {"agree": 6, "disagree": 0}, "mean_difference": -0.137, "mean_absolute_difference_as_percent_of_the_mean_size": 3.9, "mean_absolute_difference_in_changes_between_members_as_percent_of_their_mean_size": 13.6}, "rev-vdW-DF2 against r²SCAN+rVV10": {"on_each_member's_sign": {"agree": 4, "disagree": 0}, "on_each_pair's_order": {"agree": 6, "disagree": 0}, "mean_difference": -1.04, "mean_absolute_difference_as_percent_of_the_mean_size": 20.8, "mean_absolute_difference_in_changes_between_members_as_percent_of_their_mean_size": 7.2}, "ωB97M-V against r²SCAN+rVV10": {"on_each_member's_sign": {"agree": 4, "disagree": 0}, "on_each_pair's_order": {"agree": 6, "disagree": 0}, "mean_difference": 0.215, "mean_absolute_difference_as_percent_of_the_mean_size": 4.3, "mean_absolute_difference_in_changes_between_members_as_percent_of_their_mean_size": 6.7}, "RPBE against r²SCAN+rVV10": {"on_each_member's_sign": {"agree": 1, "disagree": 3}, "on_each_pair's_order": {"agree": 4, "disagree": 2}, "mean_difference": -5.11, "mean_absolute_difference_as_percent_of_the_mean_size": 102.4, "mean_absolute_difference_in_changes_between_members_as_percent_of_their_mean_size": 64.3}}}, {"quantity": "the energy of the whole removal from this site, in eV", "methods_and_checks": ["A model of a step in thermal atomic layer etching. Materials and reagents are varied systematically, so this pair needn't be a known or workable etch. Each value is the energy of its equation's right side less the left, so a large positive one is a very unfavourable step. What isn't in square brackets is a gas. Each gas is the one written molecule, though some would condense or form dimers, as those of Al and Ga do strongly. Plane-wave PAW DFT, with no zero-point terms. Learned potentials proposed the structures, r²SCAN+rVV10 converged them, and any other method is a single point on those. RPBE has no dispersion term, so can put a state that dispersion binds, as it does a large adsorbed molecule, far too high. This sort missed our check against whether acetylacetone etches oxide powders continuously, a little or not at all, which tests only an order. Over 9 cases, the energy of an atom's whole removal from one flat face in r²SCAN+rVV10 put 7 of 20 like pairs (35%) in the measured order, where the mark was 75% and chance gives 50%. So these energies alone don't tell which oxides an acid etches. No other acid was tested. Split afterwards, 4 of 6 pairs of one valence were right, but only 3 of the other 14. The likely reason is that these energies lack the entropy of the gas that is used up, and so favour a metal that takes more ligands. With two or more ligands on the atom, one search alone can miss a far lower form. "], "members": [{"member": "bare bixbyite In₂O₃(111)", "note": "[surface] + 3 Htfac → [vacancy, 3 H] + In(tfac)₃. Its own record lists a doubt.", "r²SCAN+rVV10": -1.27, "HSE06-D3(BJ)": -1.06, "rev-vdW-DF2": -0.88, "RPBE": -0.5, "ωB97M-V": -1.35}, {"member": "bare bixbyite Y₂O₃(111)", "note": "[surface] + 3 Htfac → [vacancy, 3 H] + Y(tfac)₃.", "r²SCAN+rVV10": -1.83, "HSE06-D3(BJ)": -1.72, "rev-vdW-DF2": -1.63, "RPBE": -1.69, "ωB97M-V": -1.97}, {"member": "bare hexagonal La₂O₃(0001)", "note": "[surface] + 3 Htfac → [vacancy, 3 H] + La(tfac)₃. Its own record lists a doubt.", "r²SCAN+rVV10": -2.02, "HSE06-D3(BJ)": -1.96, "rev-vdW-DF2": -1.85, "RPBE": -2.22, "ωB97M-V": -2.27}, {"member": "bare β-Ga₂O₃(010)", "note": "[surface] + 3 Htfac → [vacancy, 3 H] + Ga(tfac)₃. Around the vacancy, 1 of the surface's own O has changed site. That state's energy includes this, on which the methods can differ much. The whole face can rebuild to a lower form. Its own record lists a doubt.", "r²SCAN+rVV10": -4.19, "HSE06-D3(BJ)": -3.91, "rev-vdW-DF2": -3.62, "RPBE": -3.05, "ωB97M-V": -4.22}], "agreement": {"margin": 0.03, "all methods but RPBE": {"on_each_member's_sign": {"agree": 4, "disagree": 0}, "on_each_pair's_order": {"agree": 6, "disagree": 0}}, "all methods": {"on_each_member's_sign": {"agree": 4, "disagree": 0}, "on_each_pair's_order": {"agree": 6, "disagree": 0}}, "HSE06-D3(BJ) against r²SCAN+rVV10": {"on_each_member's_sign": {"agree": 4, "disagree": 0}, "on_each_pair's_order": {"agree": 6, "disagree": 0}, "mean_difference": 0.165, "mean_absolute_difference_as_percent_of_the_mean_size": 7.1, "mean_absolute_difference_in_changes_between_members_as_percent_of_their_mean_size": 8.5}, "rev-vdW-DF2 against r²SCAN+rVV10": {"on_each_member's_sign": {"agree": 4, "disagree": 0}, "on_each_pair's_order": {"agree": 6, "disagree": 0}, "mean_difference": 0.333, "mean_absolute_difference_as_percent_of_the_mean_size": 14.3, "mean_absolute_difference_in_changes_between_members_as_percent_of_their_mean_size": 15.5}, "ωB97M-V against r²SCAN+rVV10": {"on_each_member's_sign": {"agree": 4, "disagree": 0}, "on_each_pair's_order": {"agree": 6, "disagree": 0}, "mean_difference": -0.125, "mean_absolute_difference_as_percent_of_the_mean_size": 5.4, "mean_absolute_difference_in_changes_between_members_as_percent_of_their_mean_size": 8.0}, "RPBE against r²SCAN+rVV10": {"on_each_member's_sign": {"agree": 4, "disagree": 0}, "on_each_pair's_order": {"agree": 6, "disagree": 0}, "mean_difference": 0.463, "mean_absolute_difference_as_percent_of_the_mean_size": 24.2, "mean_absolute_difference_in_changes_between_members_as_percent_of_their_mean_size": 52.0}}}, {"quantity": "the energy of the whole removal from the bulk crystal, in eV", "methods_and_checks": ["A model of a step in thermal atomic layer etching. Materials and reagents are varied systematically, so this pair needn't be a known or workable etch. Each value is the energy of its equation's right side less the left, so a large positive one is a very unfavourable step. What isn't in square brackets is a gas. Each gas is the one written molecule, though some would condense or form dimers, as those of Al and Ga do strongly. Plane-wave PAW DFT, with no zero-point terms. Learned potentials proposed the structures, r²SCAN+rVV10 converged them, and any other method is a single point on those. RPBE has no dispersion term, so can put a state that dispersion binds, as it does a large adsorbed molecule, far too high. This sort missed our check against whether acetylacetone etches oxide powders continuously, a little or not at all, which tests only an order. Over 9 cases, the energy of an atom's whole removal from one flat face in r²SCAN+rVV10 put 7 of 20 like pairs (35%) in the measured order, where the mark was 75% and chance gives 50%. So these energies alone don't tell which oxides an acid etches. No other acid was tested. Split afterwards, 4 of 6 pairs of one valence were right, but only 3 of the other 14. The likely reason is that these energies lack the entropy of the gas that is used up, and so favour a metal that takes more ligands. With two or more ligands on the atom, one search alone can miss a far lower form. "], "members": [{"member": "bare bixbyite In₂O₃(111)", "note": "[In's share of the crystal] + 3 Htfac → In(tfac)₃ + 1.5 H₂O. It doesn't depend on the face. Its own record lists a doubt.", "r²SCAN+rVV10": -0.04, "HSE06-D3(BJ)": 0.09, "rev-vdW-DF2": 0.04, "RPBE": -0.18, "ωB97M-V": -0.17}, {"member": "bare bixbyite Y₂O₃(111)", "note": "[Y's share of the crystal] + 3 Htfac → Y(tfac)₃ + 1.5 H₂O. It doesn't depend on the face.", "r²SCAN+rVV10": -0.42, "HSE06-D3(BJ)": -0.32, "rev-vdW-DF2": -0.38, "RPBE": -0.81, "ωB97M-V": -0.59}, {"member": "bare hexagonal La₂O₃(0001)", "note": "[La's share of the crystal] + 3 Htfac → La(tfac)₃ + 1.5 H₂O. It doesn't depend on the face. Its own record lists a doubt.", "r²SCAN+rVV10": -0.49, "HSE06-D3(BJ)": -0.38, "rev-vdW-DF2": -0.47, "RPBE": -1.12, "ωB97M-V": -0.7}, {"member": "bare β-Ga₂O₃(010)", "note": "[Ga's share of the crystal] + 3 Htfac → Ga(tfac)₃ + 1.5 H₂O. It doesn't depend on the face. Its own record lists a doubt.", "r²SCAN+rVV10": -0.21, "HSE06-D3(BJ)": -0.04, "rev-vdW-DF2": -0.1, "RPBE": -0.13, "ωB97M-V": -0.29}], "agreement": {"margin": 0.03, "all methods but RPBE": {"on_each_member's_sign": {"agree": 3, "disagree": 1}, "on_each_pair's_order": {"agree": 6, "disagree": 0}}, "all methods": {"on_each_member's_sign": {"agree": 3, "disagree": 1}, "on_each_pair's_order": {"agree": 5, "disagree": 1}}, "HSE06-D3(BJ) against r²SCAN+rVV10": {"on_each_member's_sign": {"agree": 3, "disagree": 1}, "on_each_pair's_order": {"agree": 6, "disagree": 0}, "mean_difference": 0.128, "mean_absolute_difference_as_percent_of_the_mean_size": 44.0, "mean_absolute_difference_in_changes_between_members_as_percent_of_their_mean_size": 14.7}, "rev-vdW-DF2 against r²SCAN+rVV10": {"on_each_member's_sign": {"agree": 3, "disagree": 1}, "on_each_pair's_order": {"agree": 6, "disagree": 0}, "mean_difference": 0.0625, "mean_absolute_difference_as_percent_of_the_mean_size": 21.6, "mean_absolute_difference_in_changes_between_members_as_percent_of_their_mean_size": 19.9}, "ωB97M-V against r²SCAN+rVV10": {"on_each_member's_sign": {"agree": 4, "disagree": 0}, "on_each_pair's_order": {"agree": 6, "disagree": 0}, "mean_difference": -0.147, "mean_absolute_difference_as_percent_of_the_mean_size": 50.9, "mean_absolute_difference_in_changes_between_members_as_percent_of_their_mean_size": 27.6}, "RPBE against r²SCAN+rVV10": {"on_each_member's_sign": {"agree": 4, "disagree": 0}, "on_each_pair's_order": {"agree": 5, "disagree": 1}, "mean_difference": -0.27, "mean_absolute_difference_as_percent_of_the_mean_size": 106.9, "mean_absolute_difference_in_changes_between_members_as_percent_of_their_mean_size": 152.6}}}]}